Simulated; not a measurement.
{"formula": "Ca2GaGeN", "space_group": "P2_1/m", "property": "effective masses", "method": {"name": "r²SCAN without spin–orbit coupling or phonons, as the bare bands' conductivity masses, averaged over each edge's carriers at 300 K", "program": "The DFT code and BoltzTraP2 26.3.1"}, "notes": ["A carrier's mass is the harmonic mean over directions.", "The distance to the next band is the least at one k-point, among the states within 0.1 eV of the edge.", "Coordinates of k are in the reciprocal axes of the conventional cell."], "caution": "Some of these results are doubtful; see the notes after them.", "values": {"electron_mass_mₑ": 0.68, "electron_masses_by_direction_mₑ": {"along b": 0.46, "at 4° from [101]": 0.55, "at 8° from [10−1]": 2.2}, "electron_density_of_states_mass_mₑ": 2.1, "effective_density_of_conduction_states_at_300_K_per_cm3": 7.7e+19, "conduction_bottom_at": "near k = (0.37, 0.5, −0.37)", "distance_to_the_next_conduction_band_eV": 0.0, "hole_mass_mₑ": 0.21, "hole_masses_by_direction_mₑ": {"along b": 0.082, "at 3° from c": 0.96, "at 3° from the normal to the bc plane": 1.4}, "hole_density_of_states_mass_mₑ": 0.45, "effective_density_of_valence_states_at_300_K_per_cm3": 7.6e+18, "valence_top_at": "Γ", "distance_to_the_next_valence_band_eV": 0.62}, "structure": {"cell": {"a": 6.644, "b": 3.91, "c": 8.175, "beta": 108.13}, "sites": [["Ca", "2e", 0.1799, 0.25, 0.3725], ["Ca", "2e", 0.1942, 0.25, 0.9673], ["Ga", "2e", 0.5327, 0.25, 0.7516], ["Ge", "2e", 0.6879, 0.25, 0.3017], ["N", "2e", 0.8307, 0.25, 0.8303]], "relaxed_in": "r²SCAN", "starting_structure": "a calculated one, made by putting other elements into a structure from the Materials Project or the Crystallography Open Database and relaxing it with the learned potential PET-OMat"}, "ground_state": {"method": "r²SCAN", "program": "dft", "energy_above_hull_meV_per_atom": 0, "magnetic_order": "none"}, "notes_on_the_results": {"notes": ["Two bands meet at the conduction bottom.", "The gap of these bands, 0.11 eV, is well under HSE06's with spin–orbit coupling, 0.41, so a light band's mass is probably too light.", "The remaining notes are on the crystal's structure and ground state.", "In r²SCAN, a gap as narrow as this crystal's is often half the real one, or less."], "on_the_method": {"known_error": "These bands' gap is far from HSE06's, which our tests don't cover, and a light band's mass can then be off by a factor of two or more."}}, "run_times": {"this_property": ["r²SCAN single point with band energies, 5 runs (10 atoms, 120 k-points): from 8 s (bands at 80 k-points) to 13 s (bands at 250 k-points) on 16 vCPUs (AMD EPYC), summing to 54 s.", "r²SCAN single point with band energies (10 atoms, 120 k-points, bands at 1 k-point): 10 s on 4 vCPUs (AMD EPYC).", "BoltzTraP2, band interpolation and Boltzmann transport (10 atoms, 4 bands, 575 irreducible k-points): 5 s on 4 vCPUs (Intel Xeon).", "Together these used 15 vCPU-minutes."]}}